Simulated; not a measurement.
{"formula": "Y3BiP2", "space_group": "P-3m1", "property": "orbital make-up of the electronic states", "method": {"name": "r²SCAN+rVV10, with Löwdin's projections of the states", "program": "our DFT code", "known_error": "In our tests on 61 crystals, our DFT code and VASP agreed within 0.05 eV on a centre and 1 point on a share nine times in ten, but another choice of orbitals often changes a share by 10 to 60% of itself, and typically moves a centre by 0.1 eV, or by 0.3 for an early metal's d and 0.7 for a metal's p."}, "notes": ["Our DFT code projects the states on free atoms' orbitals, made orthogonal by Löwdin's method, and our own script averages over energy, so counts and shares are approximate.", "A shell's centre is the mean energy of the middle 80% of its filled states, over all its element's atoms, and its marks are the means around their 10% and 90% points. Its count includes its share of the bonds, so a formally empty shell has one too.", "Energies are from the Fermi level, and states are counted down to −17 eV. A shell may have gaps between its marks, so its centre is a mean and needn't be a level. Weight in a distant band can pull a mark far out, and the centre too.", "Densities of states are of both spins, and are converged to about 5%, except beside narrow peaks and in dips. Those at the Fermi level are averaged over about 0.1 eV, so beside a steep edge they take in its tail.", "The rest of the states lies in shells that aren't named, such as most elements' outer s, or in no orbital, as between the atoms. Most metals' empty p shells aren't projected on, so their neighbours' counts and shares take in part of that weight.", "The d shell of Y is wide enough to take in part of the neighbours' states, so its weight in the filled states and at the Fermi level can be too high.", "These states are calculated without spin–orbit coupling, which would split Bi 6p."], "structure": {"cell": {"a": 4.098, "c": 10.394}, "sites": [["Y", "1a", 0, 0, 0], ["Y", "2d", "1/3", "2/3", 0.3044], ["Bi", "1b", 0, 0, 0.5], ["P", "2d", "1/3", "2/3", 0.844]], "relaxed_in": "r²SCAN+rVV10", "starting_structure": "a calculated one from the Open Quantum Materials Database"}, "values": {"filled_shells": {"Y 4d": {"electrons_per_atom": 2.0, "centre_eV": null, "lower_mark_eV": null, "upper_mark_eV": -0.9}, "Bi 6s": {"electrons_per_atom": 1.6, "centre_eV": -10.64, "lower_mark_eV": -11.2, "upper_mark_eV": -9.7}, "Bi 6p": {"electrons_per_atom": 3.8, "centre_eV": -2.04, "lower_mark_eV": -3.6, "upper_mark_eV": -0.6}, "P 3p": {"electrons_per_atom": 4.0, "centre_eV": -2.79, "lower_mark_eV": -4.0, "upper_mark_eV": -1.8}}, "states_at_the_fermi_level_per_eV_per_atom": 0.25, "mean_states_per_eV_per_atom_in_ranges_from_the_fermi_level": {"−1.5 to 0 eV": 0.29, "−0.3 to 0 eV": 0.22, "0 to 0.3 eV": 0.25, "0 to 1.5 eV": 0.29}, "shares_at_the_fermi_level_percent": {"Y 4d": 61, "Bi 6p": 28, "P 3p": 8, "the rest": 3}, "states_at_the_fermi_level_per_eV_per_atom_of_its_element": {"Y 4d": 0.31, "Bi 6s": 0.002, "Bi 6p": 0.42, "P 3p": 0.057}}, "ground_state": {"method": "r²SCAN+rVV10", "program": "our DFT code", "energy_above_hull_meV_per_atom": 36, "magnetic_order": "none"}, "notes_on_the_results": {"notes": ["Part of Y 4d lies far down, among the s bands, which pull its lower mark down to −8.9 eV, and can pull its centre too, which comes out at −2.98 eV, so neither is given as a value.", "Within 1.5 eV of the Fermi level the density of states, per eV and atom and averaged over about 0.1 eV, is highest (0.56) at the upper end of that range. Within 1.5 eV of the Fermi level it is lowest (0.21) at −0.25 eV."]}, "run_times": {"this_property": ["Our DFT code, r²SCAN+rVV10 single point with density of states (6 atoms, 400 k-points, 2,527-point k-mesh for the density of states): 12 s on 16 vCPUs (AMD EPYC)."]}}